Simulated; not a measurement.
{"formula": "VCl5", "space_group": "P-1", "property": "refractive index and optical absorption", "method": {"name": "r²SCAN+rVV10 by independent particles, moved to HSE06's gap, without excitons, local fields, phonons or spin–orbit coupling", "program": "dft", "known_error": "In our tests on three crystals of molecules or rare-gas atoms the refractive index was 6 to 9% too high, partly because their relaxed cells are denser than the measured ones."}, "notes": ["The onsets rest on HSE06's gap, which is too narrow in such crystals, and leave out excitons, which lower a real edge and so take back much of that error, or reverse it. In our two tests, that gap lay 0.3 and 0.4 eV above the measured edge of absorption.", "Coordinates of k are in the reciprocal axes of the conventional cell."], "caution": "The crystal's structure or ground state is in some doubt; see the notes after the results.", "structure": {"cell": {"a": 5.955, "b": 6.464, "c": 8.776, "alpha": 108.9, "beta": 90.97, "gamma": 116.07}, "sites": [["V", "2i", 0.1074, 0.2239, 0.224], ["Cl", "2i", 0.0738, 0.8161, 0.5698], ["Cl", "2i", 0.1192, 0.6221, 0.8503], ["Cl", "2i", 0.2409, 0.1839, 0.956], ["Cl", "2i", 0.3043, 0.0117, 0.2485], ["Cl", "2i", 0.4436, 0.5756, 0.3306]], "relaxed_in": "r²SCAN+rVV10", "starting_structure": "a calculated one from the Materials Project"}, "values": {"refractive_index_at_long_wavelengths": 2.52, "electronic_permittivity": 6.36, "refractive_index_at_589_nm": 3.45, "refractive_index_at_589_nm_by_polarisation": {"at 47° from c": 3.05, "at 51° from c": 3.26, "at 33° from b": 3.97}, "birefringence_at_long_wavelengths": 0.335, "birefringence_at_589_nm": 0.92, "abbe_number": null, "onset_of_direct_absorption_at_1_per_μm_eV": 2.13, "onset_above_band_gap_eV": 0.12, "onset_of_direct_absorption_at_10_per_μm_eV": 2.25, "direct_absorption_at_589_nm_per_μm": 0, "efficiency_of_an_ideal_solar_cell_0.5_μm_thick_by_direct_absorption_percent": 18.8}, "ground_state": {"method": "r²SCAN+rVV10", "program": "dft", "energy_above_hull_meV_per_atom": 0, "magnetic_order": "none"}, "notes_on_the_results": {"notes": ["Every transition is moved up by 0.88 eV, which makes the least direct gap 2.11 eV, as in HSE06. The band gap in HSE06 is 2.00 eV, and without phonons nothing is absorbed between the two.", "The transition across r²SCAN+rVV10's least direct gap, at the zone-boundary point k = (0.5, 0, −0.5), is forbidden or nearly so: its Kane energy 2|p|²/m is under 0.01 eV. No transition at that point up to 3.0 eV higher has a mean Kane energy of 1 eV.", "The polarisations' onsets lie close together: their spread, from where one reaches 1 per μm to where all do, is 0.03 eV.", "Up to 9 eV, the mean ε₂, smoothed by 0.1 eV, has peaks of 12 at 2.6 eV, 5.4 at 4.7 eV and 4.3 at 6.6 eV.", "The mean index rises by 0.5064 from 656 to 486 nm, for an Abbe number of 4.9, which doesn't count, since the crystal absorbs at or near those wavelengths.", "Sunlight (AM1.5G) offers 14.5 mA/cm² above the band gap of 2.00 eV, of which a film 500 nm thick on a mirror, with no reflection at its front, absorbs 12.0 by direct transitions. With only the radiative loss of a perfect absorber with that gap, a film's efficiency would be 18.8%.", "The remaining notes are on the crystal's structure and ground state.", "In our tests on crystals of molecules, so narrow a gap in r²SCAN+rVV10 was typically 25 to 40% narrower than HSE06's."]}, "run_times": {"this_property": ["HSE06 single point with band energies (12 atoms, 60 k-points, bands at 10 k-points): 20 s on 16 vCPUs (AMD EPYC).", "r²SCAN+rVV10 single point with independent-particle optics (12 atoms, 75 k-points, 111 bands, k·p interpolation between the k-points): 14 s on 16 vCPUs (AMD EPYC).", "r²SCAN+rVV10 single point with independent-particle optics (12 atoms, 75 k-points, 1 k-point for the optics, 28 empty bands): 17 s on 16 vCPUs (AMD EPYC).", "Together these used 14 vCPU-minutes."]}}